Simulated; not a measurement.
{"material": "anatase TiO₂ with 2 Y for Ti and 1 Mo for Ti in 16 formula units, in the lowest arrangement found, stress-free", "wanted": "its permittivity, soft modes and gap, as a capacitor's dielectric", "series": ["anatase TiO₂ with 2 Y for Ti in 16 formula units, made neutral, in the lowest arrangement found, stress-free: what makes it neutral changes", "anatase TiO₂ with n times 2 Y for Ti and 1 Mo for Ti, in the lowest arrangement found, stress-free: the share changes", "anatase TiO₂ with 2 M for Ti and 1 Mo for Ti in 16 formula units, in the lowest arrangement found, stress-free: M changes", "anatase TiO₂ with 2 Y for Ti and 1 M for Ti in 16 formula units, in the lowest arrangement found, stress-free: M changes"], "method": "Plane-wave PAW DFT in VASP 6.6.1 (a patched build, r10 and r13), at 0 K and without spin, in a neutral periodic cell, Ti₁₃Y₂MoO₃₂. It has a cutoff of 600 eV, mostly the GW potentials, a correction for Pulay stress, and 4 k-points, moved a quarter of a step off Γ. The learned potential PET-MAD relaxed all 23 distinct arrangements of the added and missing atoms. It then searched for distortions from 197 shaken starts, and PBEsol relaxed its lowest 5 minima and went on from the lowest. The arrangements had two searches, of which the second and longer favoured symmetric ones, and replaced the first only if PBEsol put it 3 meV per formula unit lower. As the cell repeats, its added Mo and Y atoms form endless rows of sites under 4 Å apart. Each functional relaxed the atoms and the lattice itself, and went on downhill wherever a vibration at Γ was unstable, alone or with a strain, whose stiffness was taken from the learned potential. So only distortions with this cell's period were tried. Since the functionals then had different forms of the anatase cell, r²SCAN+rVV10, PBEsol and the LDA each relaxed another functional's form too. That gave no minimum of this phase over 0.5 meV per formula unit below the one that each functional already had, which may be such a form itself. Force constants are by central differences: along all 141 directions in PBEsol, and along the soft and polar ones (22 in r²SCAN+rVV10 and 39 in the LDA) in the others, with PBEsol's between the rest. Optical permittivities and Born charges are by perturbation theory, which VASP doesn't have for meta-GGAs. So each permittivity that is labelled r²SCAN+rVV10 has that functional's structure and forces, but PBEsol's optical part and Born charges on that structure. For fields of 1 MV/cm, the atoms are relaxed at fixed strain under the field's forces on their zero-field Born charges, with the symmetry that the field leaves. Gaps are on a finer mesh through Γ. A hybrid's is for the r²SCAN+rVV10 structure, as PBEsol's gap there plus the hybrid's change from it on a coarse mesh. The dielectric-dependent hybrid is PBE0 with its share of exact exchange set to 1 over PBEsol's mean optical permittivity there.", "definitions": "Permittivities are relative and at fixed strain, for one domain with classical ions at 0 K, and have no part from moving walls, hopping defects or carriers. a, b and c are the conventional axes of the ideal anatase structure, as this cell deforms them. Where it shears them, values along a, b and c are along the three perpendicular directions that lie nearest to them. A mean is a third of the trace. A numerical range is for every force constant being 0.1 eV/Å² stiffer or softer, and a permittivity is given as over a value where a direction that carries a dipole is too flat to resolve. The permittivity between two fields is the change in electric displacement over the change in field, each applied to the relaxed cell. An axis's soft mode is the lowest transverse vibration that gives at least a tenth of the ions' permittivity along it, or else the one that gives most. Where several give about a tenth, a slight change in the forces can change which that is. A negative frequency is an imaginary one. A polar distortion is one that allows a polarisation which the ions on their ideal sites wouldn't, and may be only a dopant's off-centring. Shifts are from the nearest ideal sites, less the anions' mean shift. Their polarisation has no part from the electrons, and includes that of the atoms that move around a dopant or vacancy, which isn't ferroelectricity. Space groups hold within 0.012 Å, and coordinations are Hoppe's effective ones. A cell's framework is the bonds of the cations on Ti's sites, up to 1.3 times each one's mean length. The cell counts as its phase while it keeps most of the ideal framework's bonds, gains few others, and keeps roughly its shape, so it may be tilted, distorted, or rebuilt around a dopant.", "known_errors": ["Against measurements, where the first method is judged by marks that were set beforehand. In these checks alone, a cell with any polar distortion counts as having a 1/ε of 0, since none of the measured crystals is ferroelectric.", "1/ε of rutile, anatase, SnO₂ and GeO₂ at room temperature, in r²SCAN+rVV10, PBEsol and the LDA: 7 values are off by a mean 27%, 31% and 21%, or with signs −23%, −31% and −19% (mark 20%). That misses.", "1/ε of rutile, titanates and BaZrO₃ under 50 K, in r²SCAN+rVV10, PBEsol and the LDA: 6 values are off by a mean 32%, 49% and 31%, or with signs −27%, −49% and −2.7% (mark 20%). That misses.", "1/ε between undoped oxides or their axes, in r²SCAN+rVV10, PBEsol and the LDA: 20 changes are off by 23%, 24% and 26% of their mean size (mark 50%); the sign is right in 20, 20 and 20 of 20 (mark 80%). That passes. Scored again afterwards, with each polar cell's own permittivity: 20 changes are off by 24%, 26% and 26% of their mean size; the sign is right in 20, 19 and 20 of 20.", "1/ε with doping or alloying, in rutile, perovskites and MgO, where Al in rutile has only a sign, in r²SCAN+rVV10, PBEsol and the LDA: 7 changes are off by 132%, 122% and 136% of their mean size (mark 50%); the sign is right in 8, 5 and 7 of 10 (mark 80%). That misses. Scored again afterwards, with each polar cell's own permittivity: 7 changes are off by 62%, 72% and 63% of their mean size; the sign is right in 8, 6 and 7 of 10.", "SrTiO₃'s permittivity between ±1 MV/cm at room temperature, from a fit that is probably extrapolated, and which of two directions in rutile a field lowers more, in r²SCAN+rVV10, PBEsol and the LDA: 1 value is off by 39%, 54% and 17%, or with signs 39%, 54% and 17% (mark 30%); the sign is right in 1, 1 and 1 of 1 (mark 100%). That misses.", "Undoped oxides' soft modes at room temperature, in r²SCAN+rVV10, PBEsol and the LDA: 11 values are off by a mean 17%, 27% and 15%, or with signs −14%, −27% and −9% (mark 15%). That misses.", "Undoped oxides' lattice constants at room temperature, in r²SCAN+rVV10, PBEsol and the LDA: 12 values are off by a mean 0.2%, 0.3% and 1.2%, or with signs −0.2%, −0.3% and −1.2% (mark 0.5%). That passes.", "Undoped oxides' optical permittivity, which for the first method is PBEsol's on its structure, in r²SCAN+rVV10, PBEsol and the LDA: 7 values are off by a mean 15%, 16% and 15%, or with signs 15%, 16% and 15% (mark 10%). That misses.", "Undoped oxides' gaps, mostly optical ones, in HSE06, the dielectric-dependent hybrid, r²SCAN+rVV10, PBEsol and the LDA: 18 values are off by a mean 8%, 6%, 29%, 42% and 40%, or with signs −2.6%, 3.0%, −29%, −42% and −40% (mark 10%); 11 changes are off by 38%, 20%, 38%, 48% and 43% of their mean size (mark 50%); the sign is right in 10, 11, 10, 9 and 10 of 11 (mark 80%). That passes.", "A ferroelectric cell's permittivity is that of one frozen domain. So a dopant or strain that makes it more polar can lower it here, and yet raise it at room temperature, by bringing the Curie point nearer. No such permittivity has a check against measurements.", "A finer k-mesh moved a soft mode's force constant by up to 0.1 eV/Å² in rutile, anatase and SrTiO₃, which is about 3% of a permittivity of 100, and 30% of one of 1,000. Equivalent axes can differ by as much. Four cases were repeated whole on finer meshes, which moved their gaps by under 1%.", "In the first 63 repeats in Quantum ESPRESSO, with other potentials, PBEsol's 1/ε differed by a median 3%. Soft crystals differed more: KTaO₃'s permittivity was about 330 here and 2,500 there, and BaO's 109 and 75.", "A doped cell is one arrangement, and not an average over them. So the arrangement, and the cell's shape, can decide the sign of a change, and of a trend with the share.", "The learned potential slightly favours polar forms. Of the first 135 cells that were searched again from another seed, two ended lower, by 1 and 4 meV per formula unit. "], "doubts": ["Some of these results are doubtful; see the notes after them."], "static_permittivity_along_a_b_c": {"r²SCAN+rVV10": [46.7, 42.9, 22.9], "PBEsol": [50.2, 47.2, 23.9], "LDA": [50.8, 49.1, 25.1]}, "mean_static_permittivity": {"r²SCAN+rVV10": 37.5, "PBEsol": 40.5, "LDA": 41.7}, "principal_static_permittivities": {"r²SCAN+rVV10": [22.4, 42.9, 47.2], "PBEsol": [23.4, 47.2, 50.8], "LDA": [24.4, 49.3, 51.3]}, "optical_permittivity_along_a_b_c": {"PBEsol on the r²SCAN+rVV10 structure": [6.1, 6.2, 5.66], "PBEsol": [6.09, 6.21, 5.67], "LDA": [6.27, 6.33, 5.78]}, "along each form's most polarisable axis (a in r²SCAN+rVV10 and PBEsol, by PBEsol's values; a in the LDA)": {"static_permittivity's_numerical_range": {"r²SCAN+rVV10": [45.9, 47.6], "PBEsol": [49.2, 51.4], "LDA": [49.1, 54.7]}, "permittivity_between_fields_of_±1_MV_per_cm": {"r²SCAN+rVV10": 47.0, "PBEsol": 50.1, "LDA": 76.5}, "polarisation_gained_in_each_field_uC_per_cm2": {"r²SCAN+rVV10": [4.18, 3.97], "PBEsol": [4.42, 4.28], "LDA": [9.21, 4.17]}, "energy_stored_in_each_field_J_per_cm3": {"r²SCAN+rVV10": [2.12, 1.97], "PBEsol": [2.21, 2.12], "LDA": [2.62, 2.05]}}, "soft_mode_along_a_b_c_per_cm": {"r²SCAN+rVV10": [250, 251, 309], "PBEsol": [241, 243, 299], "LDA": [249, 250, 311]}, "its_share_of_the_ions'_permittivity": {"r²SCAN+rVV10": [0.41, 0.2, 0.12], "PBEsol": [0.46, 0.22, 0.14], "LDA": [0.41, 0.33, 0.2]}, "the_cell's_lowest_and_highest_optical_vibration_per_cm": {"PBEsol": [59, 932]}, "gap_eV": {"r²SCAN+rVV10": 2.41, "PBEsol": 2.08, "LDA": 2.09, "HSE06": 3.44, "dielectric-dependent hybrid": 3.48}, "dielectric-dependent_hybrid's_share_of_exact_exchange": 0.167, "space_group": {"r²SCAN+rVV10": "P1, with a polar distortion", "PBEsol": "P1, with a polar distortion", "LDA": "P1, with a polar distortion"}, "a_b_c_A": {"r²SCAN+rVV10": [3.837, 3.781, 10.02], "PBEsol": [3.833, 3.778, 10.022], "LDA": [3.794, 3.771, 9.853]}, "angles_deg": {"r²SCAN+rVV10": [89.9, 90.2, 90.0], "PBEsol": [89.8, 90.2, 90.0], "LDA": [89.7, 90.2, 90.0]}, "volume_per_formula_unit_A3": {"r²SCAN+rVV10": 36.35, "PBEsol": 36.29, "LDA": 35.24}, "mean_polar_shift_of_Ti_along_a_b_c_A": {"r²SCAN+rVV10": [-0.013, -0.023, -0.002], "PBEsol": [-0.013, -0.024, -0.001], "LDA": [-0.008, -0.02, -0.025]}, "polarisation_of_the_ions'_shifts_by_formal_charges_uC_per_cm2": {"r²SCAN+rVV10": 7.7, "PBEsol": 7.7, "LDA": 6.2}, "what_explains_them_in_r²SCAN+rVV10": {"by_element": {"Ti": {"mean_bond_A": 1.938, "shortest_bond_A": 1.744, "coordination": 5.6, "largest_shift_A": 0.28, "mean_PBEsol_born_charge_along_a_b_c_e": [6.14, 6.24, 5.3]}, "Mo": {"mean_bond_A": 1.871, "shortest_bond_A": 1.735, "coordination": 5.3, "largest_shift_A": 0.33, "mean_PBEsol_born_charge_along_a_b_c_e": [6.73, 7.57, 7.17]}, "Y": {"mean_bond_A": 2.208, "shortest_bond_A": 2.116, "coordination": 5.8, "largest_shift_A": 0.08, "mean_PBEsol_born_charge_along_a_b_c_e": [4.42, 3.95, 4.44]}, "O": {"largest_shift_A": 0.7, "mean_PBEsol_born_charge_along_a_b_c_e": [-2.98, -3.02, -2.66]}}, "framework's_bonds": {"ideal": 96, "lost": 2, "new": 0}, "valence_edge": {"over_the_mean_potential_at_the_oxygen_cores_eV": 122.42, "elements'_shares": {"O": 0.95}}, "conduction_edge": {"over_the_mean_potential_at_the_oxygen_cores_eV": 124.83, "elements'_shares": {"Mo": 0.41, "Ti": 0.4, "O": 0.16}}}, "changes": {"from": "anatase TiO₂, stress-free", "1000 over the mean static permittivity": {"r²SCAN+rVV10": 5.7, "PBEsol": 5.4, "LDA": 1.6, "methods_agree_on_the_sign": "yes"}, "the permittivity between fields of ±1 MV/cm along the most polarisable axis": {"r²SCAN+rVV10": -10.3, "PBEsol": -12.5, "LDA": 23.4, "methods_agree_on_the_sign": "no"}, "the gap, in eV": {"r²SCAN+rVV10": -0.14, "PBEsol": -0.06, "LDA": -0.02, "HSE06": -0.25, "dielectric-dependent hybrid": -0.02, "methods_agree_on_the_sign": "too close to tell"}}, "r²SCAN+rVV10_structure": {"cell_A": [[7.675, -0.002, -0.013], [-0.002, 7.562, 0.01], [-0.016, 0.013, 10.02]], "fractional_positions": {"Ti": "0.0006 0.9936 0.9806; 0.2633 0.2562 0.5166; 0.2521 0.9998 0.7464; 0.2540 0.7545 0.5023; 0.0008 0.7287 0.2718; 0.2345 0.5069 0.7443; 0.5002 0.9817 0.9824; 0.7458 0.2558 0.5168; 0.7452 0.9998 0.7468; 0.4992 0.4915 0.9763; 0.7517 0.7541 0.5022; 0.5006 0.7488 0.2607; 0.7365 0.5067 0.7448", "Mo": "0.0009 0.2284 0.2775", "Y": "0.9996 0.4994 0.0036; 0.5007 0.2510 0.2412", "O": "0.0008 0.9989 0.2773; 0.2416 0.2504 0.7050; 0.0011 0.2605 0.4724; 0.2473 0.0040 0.9425; 0.2457 0.0013 0.5442; 0.0011 0.2116 0.0786; 0.2358 0.2610 0.3142; 0.9999 0.9905 0.7899; 0.0009 0.4939 0.2278; 0.2564 0.7551 0.7014; 0.0012 0.7395 0.4654; 0.2597 0.4978 0.9328; 0.2585 0.5049 0.5428; 0.0005 0.7842 0.0748; 0.2502 0.7470 0.3043; 0.9996 0.5110 0.7722; 0.5007 0.9693 0.1822; 0.7585 0.2507 0.7053; 0.5021 0.2455 0.4752; 0.7533 0.0041 0.9424; 0.7577 0.0012 0.5445; 0.4998 0.2518 0.0221; 0.7664 0.2610 0.3132; 0.4999 0.0095 0.7804; 0.4995 0.5316 0.1785; 0.7425 0.7549 0.7016; 0.5014 0.7586 0.4548; 0.7390 0.4979 0.9342; 0.7421 0.5048 0.5427; 0.5000 0.7512 0.9865; 0.7515 0.7465 0.3042; 0.4998 0.4925 0.7723"}}, "notes_on_the_results": {"doubts": ["The anatase cell ends in another form in the LDA than in r²SCAN+rVV10 and PBEsol, so their values are for different structures, in which some distances differ by about 0.6 Å or more, even at one volume.", "In the LDA a field of 1 MV/cm seems to switch the cell to another polarisation or form, which may even lie slightly lower, so the permittivity between the fields includes that jump, and may not be reversible.", "In r²SCAN+rVV10, PBEsol and the LDA the cell is polar, so its permittivity may be a frozen ferroelectric's, and far from that at room temperature."]}, "run_times": ["a search with the learned potential PET-MAD (48 atoms): 281 s on 16 vCPUs (AMD EPYC).", "a search with the learned potential PET-MAD (48 atoms): 450 s on 32 vCPUs (AMD EPYC).", "PBEsol relaxation in VASP, 8 runs (48 atoms): 264 to 1,345 s each on 32 vCPUs (AMD EPYC, Intel Xeon).", "PBEsol forces on displaced atoms in VASP, 11 runs (48 atoms): 1,896 to 3,736 s each on 32 vCPUs (AMD EPYC).", "r²SCAN+rVV10 relaxation in VASP, 3 runs (48 atoms): 1,096 to 1,279 s each on 32 vCPUs (AMD EPYC, Intel Xeon).", "PBEsol permittivity and Born charges by perturbation theory in VASP, 2 runs (48 atoms): 1,488 to 1,798 s each on 32 vCPUs (AMD EPYC).", "r²SCAN+rVV10 forces on displaced atoms in VASP, 6 runs (48 atoms): 917 to 2,540 s each on 32 vCPUs (AMD EPYC, Intel Xeon).", "LDA relaxation in VASP, 3 runs (48 atoms): 299 to 1,247 s each on 32 vCPUs (AMD EPYC, Intel Xeon).", "LDA forces on displaced atoms in VASP, 8 runs (48 atoms): 145 to 1,801 s each on 32 vCPUs (AMD EPYC, Intel Xeon).", "r²SCAN+rVV10 relaxation under constant forces in VASP, 3 runs (48 atoms): 600 to 1,589 s each on 32 vCPUs (AMD EPYC).", "r²SCAN+rVV10 levels on a fine mesh in VASP (48 atoms): 1,041 s on 32 vCPUs (AMD EPYC).", "PBEsol relaxation under constant forces in VASP, 2 runs (48 atoms): 383 to 407 s each on 32 vCPUs (AMD EPYC, Intel Xeon).", "PBEsol levels on a fine mesh in VASP, 2 runs (48 atoms): 602 to 1,089 s each on 32 vCPUs (AMD EPYC, Intel Xeon).", "LDA permittivity and Born charges by perturbation theory in VASP (48 atoms): 1,358 s on 32 vCPUs (AMD EPYC).", "LDA relaxation under constant forces in VASP, 2 runs (48 atoms): 498 to 1,053 s each on 32 vCPUs (AMD EPYC).", "LDA levels on a fine mesh in VASP (48 atoms): 1,083 s on 32 vCPUs (AMD EPYC).", "HSE06 single point in VASP (48 atoms): 2,046 s on 32 vCPUs (AMD EPYC).", "dielectric-dependent hybrid single point in VASP (48 atoms): 1,046 s on 32 vCPUs (Intel Xeon)."]}